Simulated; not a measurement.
{"material": "amorphous Co₇₀P₁₈B₁₂", "nominal_atomic_percent": {"B": 12.0, "Co": 70.0, "P": 18.0}, "how_its_cells_were_made": "The learned potential PET-OMat-S 1.0 cooled 4 melts of about 100 atoms (starting temperature 2400 K) at 65 to 67 K/ps, with its pressure corrected to DFT's, to 45% of their starting temperature, and then to 300 K in a few ps. VASP, in r²SCAN at one k-point, with collinear spin from a ferromagnetic start, then relaxed each glass's atoms and volume at 0 K. So fast a quench leaves more disorder than a real glass has, and the composition may really crystallise or unmix.", "cell": "Number 1 of 4. One cell's values scatter about the glass's.", "atoms_in_the_cell": {"B": 12, "Co": 70, "P": 18}, "structure": {"method": "A learned potential's quench, relaxed in r²SCAN by VASP.", "cubic_cell_side_angstrom": 10.065, "positions_angstrom": {"B": [[1.59, 7.28, 1.12], [5.33, 1.99, 9.87], [0.07, 4.85, 10.01], [5.38, 9.45, 4.94], [8.2, 2.28, 4.49], [9.07, 9.85, 1.17], [2.56, 8.55, 3.88], [9.27, 2.16, 9.18], [8.7, 8.29, 0.21], [8.4, 7.2, 6.96], [6.5, 5.02, 9.84], [7.13, 0.2, 8.22]], "Co": [[1.09, 1.4, 9.15], [3.96, 3.55, 4.58], [2.23, 6.93, 5.04], [5.43, 10.0, 9.4], [8.89, 9.2, 6.7], [8.6, 8.18, 2.37], [4.83, 8.73, 1.3], [9.66, 0.98, 5.19], [1.61, 1.3, 1.59], [9.6, 3.39, 5.72], [4.28, 1.7, 8.21], [5.61, 0.98, 1.68], [4.73, 7.58, 4.42], [8.99, 10.06, 9.12], [1.54, 3.41, 0.37], [4.66, 3.59, 6.82], [7.03, 8.19, 5.61], [0.65, 8.92, 0.39], [7.12, 9.5, 0.84], [4.89, 5.97, 0.61], [4.05, 5.63, 5.9], [7.0, 7.17, 0.41], [3.02, 0.13, 10.0], [5.44, 5.87, 8.23], [3.29, 7.07, 2.47], [7.32, 1.59, 9.87], [4.15, 3.94, 9.31], [1.94, 4.16, 6.48], [2.19, 1.31, 6.66], [9.71, 4.21, 1.86], [5.01, 5.07, 2.91], [7.97, 0.79, 2.83], [2.35, 9.19, 1.95], [8.2, 4.27, 3.92], [2.24, 3.23, 2.83], [1.64, 5.41, 1.77], [5.47, 9.61, 6.97], [9.71, 6.58, 0.82], [3.39, 7.51, 7.53], [0.23, 3.74, 8.37], [6.46, 9.01, 3.25], [0.21, 9.95, 2.88], [7.27, 5.71, 6.25], [8.27, 1.76, 7.5], [3.66, 2.23, 0.91], [6.22, 2.65, 3.56], [8.1, 5.81, 8.7], [7.08, 6.49, 3.9], [6.4, 3.38, 8.47], [2.98, 7.83, 9.97], [4.53, 1.25, 5.34], [4.17, 9.76, 3.37], [7.06, 0.65, 5.17], [0.91, 9.03, 5.24], [1.4, 9.16, 8.07], [1.33, 6.19, 8.99], [7.15, 8.28, 8.32], [0.66, 4.93, 4.17], [0.87, 7.52, 3.06], [7.4, 5.32, 1.7], [9.29, 7.16, 4.98], [3.26, 9.24, 5.65], [2.14, 0.81, 4.05], [9.59, 7.67, 8.55], [8.32, 3.8, 9.98], [5.94, 3.48, 0.99], [9.49, 1.74, 1.02], [9.89, 5.67, 6.76], [7.07, 3.17, 5.88], [9.98, 2.43, 3.35]], "P": [[3.19, 5.33, 7.94], [7.82, 2.91, 2.03], [8.64, 9.23, 4.39], [0.16, 0.77, 7.28], [5.71, 7.05, 2.37], [9.17, 6.06, 2.98], [6.07, 1.66, 6.97], [5.94, 4.61, 4.79], [4.09, 1.88, 3.12], [1.14, 7.4, 6.84], [3.45, 9.8, 7.84], [1.48, 2.73, 4.92], [5.1, 7.77, 9.31], [5.4, 7.24, 6.52], [2.89, 5.3, 3.79], [3.55, 4.41, 1.31], [2.4, 2.95, 8.29], [8.34, 4.07, 7.41]]}}, "density": {"method": "The volume that VASP's r²SCAN gave after the learned potential's quench.", "known_error": "Against 31 measured amorphous metals it was 3% high on average, and its root-mean-square error in a change was 9%.", "g_per_cm3": 7.84}}